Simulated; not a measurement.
{"case": "Sn in place of Al or Ga at the interface of AlAs on GaAs(001)", "method": "The results below are calculated by density functional theory, and not measured. Each follows the name of its functional. The learned potential PET-MAD relaxed 72 starting structures. From its lowest and displacements of the best, r²SCAN in our DFT code (PAW, 500 eV, Gaussian smearing of 0.1 eV) relaxed 18 to 0.02 eV/Å on a shifted 3×3 k-mesh, and gave the listed sites' values on 7×7. The cell keeps the clean superlattice's size. HSE06, also in our DFT code, ran on the whole cell at r²SCAN's structures. Its value is its difference from r²SCAN on 2×2, added to r²SCAN's. Taking that on 2×2 with another shift instead moves the energies and shifts that are given by up to 0.02 eV. Band edges are the bulk crystal's in the same functional, placed in the cell by the potential at its atoms. For the lower density, only each region's lowest site, and any undistorted rival of a distorted one, were relaxed again by r²SCAN in a wider cell, with spin where they had it and values on 4×4. The meshes leave a change of under about 0.03 eV between the densities unresolved. A site has spin only where a moment is given. Nothing has spin–orbit coupling.", "check_against_measurements": "Eight partition energies, of B, P and As between Si or Ge and SiGe and of Be and Zn at junctions on GaAs and InP, were compared with values worked out from measured concentrations, after scaling to the measured alloy where that differed. r²SCAN had the preferred side right in all eight and missed them by 0.05 eV (root mean square), and HSE06 by 0.07 eV, against 0.12 eV for guessing no preference. Arsenic was tested only against Ge, and the values on Si are means over two ordered alloys, of which that with 25% Ge gave P no preference. No measurement tested the segregation energies to the interface itself, the shifts, the offsets, any interstitial, any other dopant or host, or any other sort of junction.", "numerical_checks": "In 13 cases at such junctions, r²SCAN single points in VASP came within 0.02 eV of our DFT code's for one segregation energy each and any shift, and a finer k-mesh moved those by up to 0.02 eV. A longer search found no lower site for that energy. In eight more, with Li, Na, Cu, Br, Tl, Pb, Sc and Cd, r²SCAN in VASP came within 0.03 eV.", "limits": "This is one ordered interface at 0 K, with one dopant atom in each cell. It has no steps, dislocations, vacancies, clusters or second phases, which can dominate a real sample, and nothing tests whether so much of the dopant would dissolve.", "interface": "Calculated figures here are r²SCAN's, unless another method is named. The cell is a coherent (001) superlattice of 28 Å of GaAs and 28 Å of AlAs, in the zinc-blende structure, at r²SCAN's lattice constant of GaAs (a = 5.667 Å). The AlAs is compressed by 0.2% in the plane. The two crystals share a plane of As at each interface, which is counted with the crystal below it. The atoms and the period were relaxed in r²SCAN from the ideal lattice's sites. No intermixed or stepped interface was tried, and there are no dislocations.", "definitions": "The segregation energy is that of the cell with Sn on the lowest site found at the interface, less that with it on the lowest found in one side's interior, both in place of Al or Ga. It is negative where the dopant prefers the interface, which reaches from about 4.5 Å under the boundary to 3.6 Å over it. The boundary is the height at which GaAs, below, meets AlAs. The energies in sites count from that lowest site at the interface. Every cell is neutral and has one dopant, so in an interior too the dopants form a sheet. Its carriers can pass to the other side, 1 to 2 nm away, so that reference isn't a bulk crystal's at a set Fermi level. The shift is the rise that the dopant gives to the bands of AlAs against those of GaAs, from the electrostatic potential at each side's deep atoms, followed along its slope to the boundary. Only one of the cell's two interfaces is doped. An offset is the edge of AlAs less that of GaAs. Sites that replace different atoms are compared at the chemical potentials that the crystals GaAs and AlAs set. It wasn't tried in place of As or as an interstitial, where it may lie lower.", "dopant_density_in_1e14_per_cm2": 1.56, "segregation_energy_eV": {"from the interior of GaAs": {"r2SCAN": -0.04, "HSE06": -0.05}, "from the interior of AlAs": {"r2SCAN": 0.02, "HSE06": 0.03}}, "band_offset_shift_eV": {"r2SCAN": null, "HSE06": null}, "lowest_site_at_the_interface": {"relaxed_in": "r2SCAN", "place": "the first atomic layer of AlAs", "sort": "in place of Al", "height_over_the_boundary_A": 1.4, "neighbours": "4 As at 2.66 Å", "replaces_atom": 81}, "partition_energy_eV": {"inside AlAs less inside GaAs": {"r2SCAN": -0.06, "HSE06": -0.08}}, "band_offsets_eV": {"r2SCAN": {"clean": {"valence": -0.5, "conduction": 0.34}}, "HSE06": {"clean": {"valence": -0.5, "conduction": 0.22}}}, "at_a_lower_density_in_r2SCAN": {"dopant_density_in_1e14_per_cm2": 0.78, "segregation_energy_eV": {"from the interior of GaAs": 0.07, "from the interior of AlAs": -0.01}, "band_offset_shift_eV": null, "neighbours_at_the_interface": "4 As at 2.65 to 2.66 Å"}, "sites": [{"relaxed_in": "r2SCAN", "place": "the interior of GaAs", "sort": "in place of Ga", "height_over_the_boundary_A": -15.6, "neighbours": "4 As at 2.65 Å", "replaces_atom": 33, "counts_as_the_interface": false, "energy_eV": {"r2SCAN": 0.04, "HSE06": 0.05}}, {"relaxed_in": "r2SCAN", "place": "the eighth atomic layer of GaAs", "sort": "in place of Ga", "height_over_the_boundary_A": -9.9, "neighbours": "4 As at 2.65 Å", "replaces_atom": 49, "counts_as_the_interface": false, "energy_eV": {"r2SCAN": 0.05}}, {"relaxed_in": "r2SCAN", "place": "the fourth atomic layer of GaAs", "sort": "in place of Ga", "height_over_the_boundary_A": -4.3, "neighbours": "4 As at 2.65 Å", "replaces_atom": 65, "counts_as_the_interface": true, "energy_eV": {"r2SCAN": 0.08}, "band_offset_shift_eV": {"r2SCAN": null}}, {"relaxed_in": "r2SCAN", "place": "the second atomic layer of GaAs", "sort": "in place of Ga", "height_over_the_boundary_A": -1.4, "neighbours": "4 As at 2.65 to 2.66 Å", "replaces_atom": 73, "counts_as_the_interface": true, "energy_eV": {"r2SCAN": 0.04, "HSE06": 0.05}, "band_offset_shift_eV": {"r2SCAN": null, "HSE06": null}}, {"relaxed_in": "r2SCAN", "place": "the first atomic layer of AlAs", "sort": "in place of Al", "height_over_the_boundary_A": 1.4, "neighbours": "4 As at 2.66 Å", "replaces_atom": 81, "counts_as_the_interface": true, "energy_eV": {"r2SCAN": 0.0, "HSE06": 0.0}, "band_offset_shift_eV": {"r2SCAN": null, "HSE06": null}}, {"relaxed_in": "r2SCAN", "place": "the interior of AlAs", "sort": "in place of Al", "height_over_the_boundary_A": 12.8, "neighbours": "4 As at 2.66 Å", "replaces_atom": 113, "counts_as_the_interface": false, "energy_eV": {"r2SCAN": -0.02, "HSE06": -0.03}}], "change_in_an_electrons_potential_energy": {"about": "In r²SCAN, with the dopant on that lowest site: the median over the other atoms in slices of 4 Å, against the deep atoms of GaAs.", "height_over_the_boundary_A": [-25, -22, -18, -14, -10, -6, -2, 1, 6, 10, 14, 18, 22, 26, 28], "eV": [0.05, 0.04, 0.02, 0.0, -0.04, -0.07, -0.17, -0.22, -0.08, 0.02, 0.05, 0.07, 0.07, 0.06, 0.05]}, "why_null": ["For r²SCAN's shift, HSE06's shift, the lower density's shift and a shift in sites: the doped cell has a partly filled band or bent bands, so that the shift depends on where it's read."], "structures": {"about": "Cartesian positions in Å, both relaxed in r²SCAN. The doped one has the lowest site at the interface, and began from PET-MAD's relaxed structure. Atoms count from 1.", "cell": [[8.0147, 0.0, 0.0], [0.0, 8.0147, 0.0], [0.0, 0.0, 56.7718]], "boundary_z": 27.62, "clean": ["Ga -0.001 -0.002 0.704", "Ga -0.001 4.006 0.704", "Ga 4.006 -0.002 0.704", "Ga 4.007 4.006 0.704", "As 2.003 -0.002 2.121", "As 2.003 4.005 2.121", "As 6.010 -0.002 2.120", "As 6.010 4.005 2.121", "Ga 2.002 2.001 3.537", "Ga 2.002 6.009 3.536", "Ga 6.009 2.002 3.537", "Ga 6.010 6.009 3.536", "As -0.002 2.002 4.952", "As -0.002 6.009 4.953", "As 4.005 2.003 4.953", "As 4.006 6.010 4.952", "Ga -0.002 -0.002 6.369", "Ga -0.003 4.005 6.369", "Ga 4.004 -0.001 6.369", "Ga 4.004 4.007 6.369", "As 2.001 0.000 7.786", "As 2.001 4.007 7.786", "As 6.008 0.000 7.785", "As 6.008 4.008 7.785", "Ga 1.999 2.004 9.203", "Ga 2.000 6.011 9.202", "Ga 6.006 2.004 9.202", "Ga 6.007 6.011 9.202", "As -0.005 2.006 10.618", "As -0.004 6.013 10.618", "As 4.003 2.006 10.619", "As 4.004 6.014 10.618", "Ga -0.006 0.002 12.034", "Ga -0.006 4.010 12.035", "Ga 4.001 0.003 12.035", "Ga 4.001 4.011 12.035", "As 1.997 0.006 13.452", "As 1.998 4.013 13.452", "As 6.005 0.006 13.451", "As 6.005 4.013 13.451", "Ga 1.996 2.009 14.869", "Ga 1.997 6.017 14.868", "Ga 6.003 2.010 14.867", "Ga 6.005 6.017 14.868", "As -0.009 2.012 16.284", "As -0.007 6.018 16.284", "As 4.000 2.010 16.284", "As 4.001 6.019 16.284", "Ga -0.007 0.007 17.700", "Ga -0.007 4.015 17.701", "Ga 4.000 0.007 17.702", "Ga 4.000 4.014 17.700", "As 1.996 0.008 19.118", "As 1.997 4.015 19.118", "As 6.005 0.008 19.117", "As 6.003 4.016 19.117", "Ga 1.999 2.011 20.534", "Ga 1.999 6.019 20.534", "Ga 6.005 2.012 20.533", "Ga 6.006 6.020 20.534", "As -0.005 2.010 21.950", "As -0.005 6.018 21.950", "As 4.003 2.010 21.950", "As 4.003 6.017 21.951", "Ga -0.002 0.006 23.367", "Ga -0.002 4.014 23.366", "Ga 4.005 0.006 23.367", "Ga 4.005 4.013 23.367", "As 2.002 0.004 24.782", "As 2.001 4.011 24.782", "As 6.009 0.003 24.782", "As 6.009 4.012 24.782", "Ga 2.006 2.007 26.199", "Ga 2.006 6.014 26.198", "Ga 6.014 2.007 26.198", "Ga 6.013 6.014 26.199", "As 0.002 2.005 27.621", "As 0.003 6.012 27.620", "As 4.010 2.005 27.621", "As 4.009 6.013 27.621", "Al 0.005 0.001 29.037", "Al 0.005 4.009 29.037", "Al 4.012 0.001 29.038", "Al 4.012 4.008 29.037", "As 2.008 -0.002 30.459", "As 2.008 4.005 30.459", "As 6.016 -0.002 30.459", "As 6.016 4.006 30.459", "Al 2.010 2.001 31.881", "Al 2.010 6.008 31.881", "Al 6.017 2.002 31.881", "Al 6.017 6.009 31.881", "As 0.006 2.000 33.304", "As 0.006 6.007 33.303", "As 4.014 1.999 33.304", "As 4.014 6.007 33.304", "Al 0.007 -0.004 34.725", "Al 0.006 4.004 34.726", "Al 4.014 -0.004 34.726", "Al 4.013 4.003 34.726", "As 2.010 -0.005 36.148", "As 2.010 4.002 36.148", "As 6.018 -0.005 36.148", "As 6.017 4.002 36.148", "Al 2.009 1.999 37.570", "Al 2.009 6.006 37.570", "Al 6.017 1.998 37.570", "Al 6.016 6.006 37.570", "As 0.005 1.999 38.992", "As 0.005 6.006 38.992", "As 4.013 1.999 38.992", "As 4.012 6.006 38.992", "Al 0.003 -0.005 40.415", "Al 0.003 4.003 40.414", "Al 4.011 -0.005 40.414", "Al 4.011 4.002 40.414", "As 2.007 -0.004 41.837", "As 2.007 4.003 41.836", "As 6.014 -0.004 41.837", "As 6.014 4.003 41.836", "Al 2.005 1.999 43.259", "Al 2.005 6.006 43.259", "Al 6.012 2.000 43.259", "Al 6.012 6.007 43.259", "As 0.001 2.001 44.681", "As 0.001 6.008 44.681", "As 4.009 2.000 44.681", "As 4.009 6.008 44.681", "Al -0.001 -0.003 46.103", "Al -0.001 4.005 46.103", "Al 4.007 -0.003 46.103", "Al 4.007 4.004 46.103", "As 2.002 -0.001 47.525", "As 2.003 4.005 47.525", "As 6.011 -0.002 47.526", "As 6.010 4.006 47.525", "Al 2.002 2.002 48.948", "Al 2.002 6.009 48.947", "Al 6.009 2.002 48.948", "Al 6.010 6.010 48.948", "As -0.002 2.003 50.370", "As -0.001 6.010 50.370", "As 4.006 2.003 50.370", "As 4.006 6.010 50.370", "Al -0.001 -0.001 51.793", "Al -0.001 4.007 51.792", "Al 4.006 -0.001 51.792", "Al 4.006 4.007 51.792", "As 2.002 -0.001 53.215", "As 2.002 4.007 53.215", "As 6.009 -0.001 53.215", "As 6.010 4.006 53.215", "Al 2.002 2.003 54.637", "Al 2.002 6.010 54.637", "Al 6.010 2.003 54.637", "Al 6.010 6.010 54.637", "As -0.002 2.002 56.054", "As -0.001 6.009 56.054", "As 4.006 2.002 56.054", "As 4.006 6.010 56.054"], "doped": ["Ga -0.004 0.008 0.706", "Ga -0.004 4.015 0.706", "Ga 4.003 0.008 0.706", "Ga 4.003 4.015 0.706", "As 2.000 0.008 2.120", "As 2.000 4.015 2.120", "As 6.007 0.008 2.120", "As 6.007 4.015 2.120", "Ga 1.999 2.012 3.532", "Ga 1.999 6.019 3.532", "Ga 6.006 2.012 3.532", "Ga 6.006 6.019 3.532", "As -0.005 2.012 4.945", "As -0.005 6.019 4.945", "As 4.002 2.012 4.946", "As 4.002 6.019 4.946", "Ga -0.006 0.009 6.357", "Ga -0.006 4.016 6.358", "Ga 4.002 0.009 6.358", "Ga 4.002 4.016 6.358", "As 1.998 0.009 7.771", "As 1.998 4.016 7.772", "As 6.006 0.009 7.771", "As 6.006 4.016 7.772", "Ga 1.997 2.012 9.184", "Ga 1.997 6.021 9.184", "Ga 6.005 2.012 9.184", "Ga 6.005 6.021 9.184", "As -0.006 2.012 10.599", "As -0.006 6.021 10.599", "As 4.001 2.012 10.597", "As 4.001 6.021 10.597", "Ga -0.006 0.009 12.012", "Ga -0.006 4.017 12.010", "Ga 4.002 0.009 12.011", "Ga 4.002 4.017 12.007", "As 1.999 0.010 13.426", "As 1.999 4.017 13.422", "As 6.004 0.010 13.426", "As 6.004 4.017 13.422", "Ga 2.000 2.016 14.836", "Ga 2.000 6.019 14.836", "Ga 6.004 2.016 14.836", "Ga 6.004 6.019 14.836", "As -0.005 2.018 16.246", "As -0.005 6.017 16.247", "As 4.002 2.016 16.253", "As 4.002 6.019 16.254", "Ga -0.004 0.010 17.648", "Ga -0.004 4.017 17.665", "Ga 4.003 0.010 17.663", "Ga 4.003 4.017 17.670", "As 1.993 0.010 19.067", "As 1.997 4.017 19.085", "As 6.014 0.010 19.067", "As 6.010 4.017 19.085", "Ga 1.995 2.005 20.488", "Ga 1.995 6.030 20.488", "Ga 6.014 2.005 20.488", "Ga 6.015 6.030 20.488", "As -0.002 2.009 21.917", "As -0.002 6.024 21.917", "As 4.005 1.996 21.889", "As 4.005 6.039 21.888", "Ga -0.001 0.009 23.337", "Ga -0.001 4.017 23.328", "Ga 4.007 0.010 23.326", "Ga 4.006 4.018 23.262", "As 2.007 0.008 24.758", "As 2.031 4.016 24.707", "As 6.007 0.008 24.758", "As 5.982 4.017 24.706", "Ga 2.039 2.036 26.141", "Ga 2.038 5.996 26.142", "Ga 5.977 2.037 26.141", "Ga 5.978 5.996 26.142", "As 0.001 2.168 27.494", "As 0.001 5.869 27.499", "As 4.008 2.016 27.617", "As 4.008 6.011 27.617", "Sn 0.001 0.012 29.053", "Al 0.002 4.016 29.074", "Al 4.009 0.006 29.031", "Al 4.009 4.013 29.051", "As 2.158 0.003 30.610", "As 2.013 4.011 30.487", "As 5.860 0.003 30.610", "As 6.006 4.012 30.486", "Al 2.032 2.040 31.964", "Al 2.032 5.982 31.964", "Al 5.988 2.040 31.964", "Al 5.988 5.982 31.965", "As 0.003 2.011 33.348", "As 0.003 6.011 33.348", "As 4.010 2.037 33.405", "As 4.010 5.985 33.405", "Al 0.003 0.004 34.777", "Al 0.003 4.011 34.787", "Al 4.010 0.004 34.791", "Al 4.010 4.011 34.854", "As 2.002 0.003 36.201", "As 1.988 4.010 36.228", "As 6.019 0.003 36.201", "As 6.032 4.011 36.228", "Al 1.999 2.001 37.635", "Al 1.999 6.020 37.634", "Al 6.021 2.001 37.635", "Al 6.021 6.020 37.634", "As 0.003 2.001 39.058", "As 0.003 6.021 39.058", "As 4.010 2.005 39.043", "As 4.010 6.017 39.043", "Al 0.003 0.004 40.480", "Al 0.003 4.011 40.469", "Al 4.010 0.004 40.467", "Al 4.010 4.011 40.462", "As 2.010 0.004 41.889", "As 2.008 4.012 41.883", "As 6.010 0.004 41.889", "As 6.012 4.012 41.883", "Al 2.007 2.009 43.304", "Al 2.007 6.014 43.304", "Al 6.011 2.009 43.304", "Al 6.011 6.014 43.304", "As 0.002 2.009 44.720", "As 0.002 6.015 44.720", "As 4.009 2.010 44.724", "As 4.009 6.015 44.724", "Al 0.001 0.005 46.138", "Al 0.001 4.012 46.139", "Al 4.008 0.005 46.140", "Al 4.008 4.012 46.142", "As 2.004 0.006 47.557", "As 2.003 4.013 47.558", "As 6.012 0.006 47.557", "As 6.012 4.013 47.558", "Al 2.003 2.009 48.975", "Al 2.003 6.017 48.975", "Al 6.011 2.009 48.975", "Al 6.011 6.017 48.975", "As -0.001 2.010 50.394", "As -0.001 6.018 50.394", "As 4.007 2.010 50.393", "As 4.007 6.018 50.393", "Al -0.002 0.007 51.811", "Al -0.002 4.014 51.811", "Al 4.005 0.007 51.811", "Al 4.005 4.014 51.811", "As 2.002 0.007 53.230", "As 2.002 4.014 53.230", "As 6.009 0.007 53.230", "As 6.009 4.014 53.230", "Al 2.001 2.011 54.647", "Al 2.001 6.018 54.647", "Al 6.008 2.011 54.647", "Al 6.008 6.018 54.647", "As -0.003 2.011 56.061", "As -0.003 6.019 56.061", "As 4.004 2.011 56.061", "As 4.004 6.019 56.061"]}, "run_times": ["r²SCAN relaxation in our DFT code, 19 runs (160 atoms): 205 to 720 s each on 16 vCPUs (AMD EPYC).", "search of the dopant's sites with the learned potential PET-MAD (160 atoms): 229 s on 16 vCPUs (AMD EPYC).", "r²SCAN single point in our DFT code, 12 runs (2 to 160 atoms): 5 to 109 s each on 16 vCPUs (AMD EPYC).", "r²SCAN single point in our DFT code, 13 runs (160 atoms): 192 to 364 s each on 32 vCPUs (AMD EPYC).", "HSE06 single point in our DFT code (160 atoms): 223 s on 60 vCPUs (Intel Xeon).", "HSE06 single point in our DFT code, 9 runs (160 atoms): 101 to 168 s each on 32 vCPUs (AMD EPYC).", "HSE06 single point in our DFT code, 2 runs (2 atoms): 8 to 9 s each on 16 vCPUs (AMD EPYC).", "r²SCAN relaxation in our DFT code, 4 runs (320 atoms): 137 to 321 s each on 32 vCPUs (AMD EPYC).", "r²SCAN single point in our DFT code, 4 runs (320 atoms): 325 to 812 s each on 60 vCPUs (AMD EPYC, Intel Xeon).", "r²SCAN band edges of a bulk crystal in our DFT code, 4 runs (2 atoms): 2 to 7 s each on 16 vCPUs (AMD EPYC).", "HSE06 band edges of a bulk crystal in our DFT code, 2 runs (2 atoms): 8 to 9 s each on 16 vCPUs (AMD EPYC)."]}